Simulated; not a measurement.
{"formula": "Rb4Ge(P2S6)2", "space_group": "C2/c", "property": "the gap and the moments in a hybrid functional", "method": {"name": "a hybrid functional, starting from the crystal as relaxed in r²SCAN+rVV10", "program": "dft", "settings": {"hybrid": "r2SCAN0"}, "run_in": "r²SCAN0", "as_run": ["The DFT code calculated the crystal as relaxed in r²SCAN+rVV10, with no atom moved, in r²SCAN0, which has 25% exact exchange at every range, with the rest of exchange and correlation from r²SCAN."], "in_general": "Bands and any moments are made self-consistent in the hybrid from the ground state's magnetic order, with atoms held and without spin–orbit coupling. The less a crystal screens, the more exact exchange it needs. In our tests against 125 nonmagnetic solids' measured gaps, HSE06 was mostly nearer where PBE0 gave under 5 eV, which averaged 0.5 too wide. PBE0 was nearer above. Beyond 6.5 eV both fell short. The DFT code gives the levels and the moments, and our own scripts find the band edges among them."}, "notes": ["The DFT code calculated the crystal as relaxed in r²SCAN+rVV10, with no atom moved, in r²SCAN0, which has 25% exact exchange at every range, with the rest of exchange and correlation from r²SCAN."], "values": {"band_gap_by_r²SCAN0_in_eV": 4.07}, "structure": {"cell": {"a": 12.175, "b": 7.989, "c": 23.532, "beta": 100.16}, "sites": [["Rb", "8f", 0.0913, 0.0756, 0.1874], ["Rb", "8f", 0.1873, 0.4783, 0.5479], ["Ge", "4e", 0, 0.5268, 0.25], ["P", "8f", 0.0913, 0.2959, 0.8726], ["P", "8f", 0.1483, 0.4357, 0.3843], ["S", "8f", 0.0442, 0.2997, 0.4204], ["S", "8f", 0.0693, 0.3414, 0.6809], ["S", "8f", 0.0705, 0.2141, 0.9484], ["S", "8f", 0.1425, 0.3686, 0.2936], ["S", "8f", 0.1843, 0.1656, 0.8267], ["S", "8f", 0.1938, 0.0624, 0.5779]], "relaxed_in": "r²SCAN+rVV10", "starting_structure": "a measured one from the Crystallography Open Database"}, "notes_on_the_results": {"notes": ["Band gap (r²SCAN0): 4.07 eV, indirect, from the zone-boundary point k = (0.5, 0.5, −0.5) to a point near k = (0, 0.08, 0). The least direct gap is 4.12 eV, at Γ. r²SCAN+rVV10's own gap is 2.44 eV, from a point near k = (0.48, 0, −0.48) to a point near k = (0, 0.08, 0), and its least direct gap is 2.46 eV. Here k is in the reciprocal axes of the conventional cell."]}, "run_times": {"this_calculation": ["r²SCAN0 single point with band energies (42 atoms, 9 k-points, bands at 7 k-points): 80 s on 32 vCPUs (AMD EPYC)."]}}